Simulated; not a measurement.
{"step": "CHNC* → CH* + CN*", "face": "Pt(111)", "about": "Part of a network of reactions for the thermal atomic layer deposition of Pt on itself. The slab was cut from the crystal at rev-vdW-DF2's lattice (a = 3.954 Å), and is 6.8 Å thick, with its lowest 50% of atoms held. In rev-vdW-DF2's tests of this slab with Cl, CO and an adatom, a finer k-mesh than the energies' moved an energy of adsorption by up to 0.02 eV (1.5%), a wider cell (where the site was the same) by 0.03 eV (1.7%), and more held layers by 0.04 eV (2.7%), where the percentages are of those energies' mean size.", "method": "Plane-wave PAW DFT in our DFT code. rev-vdW-DF2 made the structures and vibrations, from starts that learned potentials proposed, and r²SCAN+rVV10, optB88-vdW and RPBE are single points on those structures. optB88-vdW is close kin to rev-vdW-DF2, so their agreement shows little, and RPBE has no dispersion, so it binds large fragments too weakly. A star marks what is adsorbed. Each fragment is alone in its cell on a clean face, where a film that grows is crowded and rough. Energies are electronic, with no zero-point energy unless they say so. The slab is Pt76, with its lowest 38 atoms held, in a cell of 1.29 nm² by 22.5 Å, with a dipole correction. Its k-mesh is 2×2 shifted for structures and 3×3 shifted for energies, which are extrapolated from a Gaussian smearing of 0.2 eV. Each energy had a search for lower electronic states. rev-vdW-DF2's also tested for a magnet, and the other methods have spin only where it found one. Wavenumbers are with the slab held still, so by the reduced mass the stretch of a bond to one of its atoms is too low, by up to about half where that atom is much the lighter. Reactants and products are each at their lowest found, and apart, from runs that aren't among those timed here. Atoms count as bonded within 1.22 times the sum of their covalent radii plus 0.1 Å, and hollows of different stacking aren't told apart.", "search": "The learned potential PET-MAD began 18 scans and 40 guesses with the bonds half made, and refined the lowest, which it also tried at 24 other places. Another learned potential climbed from 32 copies of the lowest tops. DFT tried 3 of the lowest paths, and a lower one may exist. Moves between sites and conformers are taken to be faster than the step. One calculator jumped between all these structures, which is the likely cause of any warning on its trajectory's energy.", "known_errors": ["Against 15 barriers of small molecules on Ru, Rh, Ir and NiAl, derived from measurements (three are those of functionals that match molecular beams, one of them RPBE), the mean absolute error was 0.41 eV (46% of the mean size) in rev-vdW-DF2, 0.50 (55%) in r²SCAN+rVV10, 0.35 (39%) in optB88-vdW and 0.16 (18%) in RPBE. On average rev-vdW-DF2 put the 7 from the gas 0.56 eV (77%) too low, the 5 splittings on the surface 0.29 eV (31%) too low and the 3 recombinations 0.28 eV (22%) too high. In rev-vdW-DF2, 29 differences between them of over 0.2 eV (0.87 on average) were 58% off, and 86% had the right sign. So rev-vdW-DF2 missed our pass mark (0.2 eV and 25%, with differences under 50% off and 85% right in sign). RPBE met it. Trends between faces are barely tested. No measured case had a halogen, a precursor or a large ligand, or was on Mo or a silicide.", "A random 162 steps were searched again on PET-MAD alone, about three times as hard and from another seed. In rev-vdW-DF2 its top was over 0.1 eV lower (about 14% of a typical barrier) in 24, and that much higher in 11. Only 10 of the lower ones were converged saddles that lead to the products, and those were at most 0.5 eV lower.", "As a test of the program alone, VASP made r²SCAN+rVV10 single points on the same structures for 1099 steps of smaller fragments without spin. Its barriers differed from our DFT code's by a mean 0.004 eV (0.6% of their mean size), and by at most 0.03."], "outcome": "The top is a saddle that was converged on DFT's forces, with a negative curvature along its mode. DFT relaxations from its two sides gave the structures before and after it. Those could stop at 0.05 eV/Å, so either may be a shelf and no true minimum.", "top_above_the_reactants_eV": {"rev-vdW-DF2": 0.93, "r²SCAN+rVV10": 0.81, "optB88-vdW": 1.02, "RPBE": 1.09, "range": "0.28 eV, 29% of their mean size (0.21 eV without RPBE)"}, "reaction_energy_eV": {"rev-vdW-DF2": -0.4, "r²SCAN+rVV10": -0.62, "optB88-vdW": -0.35, "RPBE": -0.33, "range": "0.29 eV, 68% of their mean size (0.27 eV without RPBE)", "signs": "agree"}, "rates": {"about": "By transition-state theory, at kT/h over the highest in free energy of the top and the two sides, with no tunnelling, diffusion or count of equivalent paths. Where two fragments meet, a constant is per site, and is to be multiplied by both coverages. The adsorbate's atoms vibrate harmonically on a rigid slab, with imaginary modes and those under 50 cm⁻¹ raised to that, which understates the entropy of what is loosely bound.", "°C": [200, 300, 400], "forward": {"rev-vdW-DF2_zero_point_change_to_the_top_eV": -0.07, "rev-vdW-DF2_prefactor_over_the_top_at_300_°C_per_s": "9.8e+12", "log10_rate_constant_per_s": {"rev-vdW-DF2": [3.8, 5.5, 6.7], "r²SCAN+rVV10": [5.0, 6.5, 7.5], "optB88-vdW": [2.8, 4.6, 5.9], "RPBE": [2.1, 4.0, 5.4], "range": [2.9, 2.5, 2.1], "range_without_RPBE": [2.2, 1.9, 1.6]}}, "backward": {"rev-vdW-DF2_zero_point_change_to_the_top_eV": -0.01, "rev-vdW-DF2_prefactor_over_the_top_at_300_°C_per_s": "3.2e+12", "log10_rate_constant_per_s": {"rev-vdW-DF2": [-1.6, 0.9, 2.6], "r²SCAN+rVV10": [-2.6, 0.0, 1.9], "optB88-vdW": [-2.1, 0.5, 2.3], "RPBE": [-2.6, 0.1, 1.9], "range": [1.0, 0.9, 0.7], "range_without_RPBE": [1.0, 0.9, 0.7]}}}, "in_rev-vdW-DF2": {"apart": {"CHNC*": "C to 3 Pt; C to 1 Pt", "CH*": "C to 3 Pt", "CN*": "C to 3 Pt; N to 1 Pt"}, "along_the_path": {"before": {"eV_against_the_top_on_the_structures_mesh": -0.72, "parting_N2–C3_Å": 1.37, "bonded": "C to 3 Pt; N to 1 Pt; C to 2 Pt"}, "top": {"eV_against_the_top_on_the_structures_mesh": 0.0, "parting_N2–C3_Å": 1.85, "bonded": "C to 3 Pt (×2); N to 1 Pt"}, "after": {"eV_against_the_top_on_the_structures_mesh": -1.16, "parting_N2–C3_Å": 3.34, "bonded": "C to 3 Pt (×2)"}}, "at_the_top": {"bonds_to_the_slab_Å": {"C1–Pt(s)": [2.01, 2.04, 2.28], "N2–Pt(s)": [2.27], "C3–Pt(s)": [1.97, 2.05, 2.35]}, "own_bonds_Å": {"C1–N2": 1.26, "N2–C3": 1.85, "C3–H4": 1.09}, "bader_charge_e": -0.43, "bader_charges_e": {"C1": 0.49, "N2": -0.94, "C3": -0.12, "H4": 0.14}, "work_function_eV": {"clean": 5.95, "with_it": 5.84}, "d_band_centre_of_the_bonded_atoms_when_clean_eV": -2.18, "largest_move_of_a_slab_atom_Å": 0.32, "wavenumbers_cm-1": "556i 228 238 344 381 454 465 574 767 986 1454 3040", "structure_Å": "C1 0.00 0.00 1.20; N2 -0.70 0.64 2.03; C3 -2.39 1.00 1.37; H4 -2.78 1.37 2.33; Pt(s) -0.56 -1.52 0.02; Pt(s) -0.99 1.70 0.05; Pt(s) 1.71 0.28 0.14; Pt(s) -3.15 -0.31 0.12; Pt(s) -3.58 2.57 0.08"}}, "run_times": ["a search for a fragment's poses with the learned potential PET-MAD (80 atoms): 326 s on 16 vCPUs (Intel Xeon).", "a search for a step's saddles with the learned potential PET-MAD (80 atoms): 455 s on 16 vCPUs (AMD EPYC).", "rev-vdW-DF2 search for a saddle and its ends in our DFT code, with the learned potential PET-MAD choosing the steps (80 atoms): 941 s on 16 vCPUs (Intel Xeon).", "rev-vdW-DF2 relaxation of a slab in our DFT code (76 atoms): 85 s on 16 vCPUs (Intel Xeon).", "rev-vdW-DF2 single point on a slab in our DFT code, with a search for lower electronic states, 3 runs (76 to 80 atoms): 46 to 938 s each on 16 vCPUs (AMD EPYC, Intel Xeon).", "r²SCAN+rVV10 single point on a slab in our DFT code, with a search for lower electronic states, 2 runs (76 to 80 atoms): 208 to 277 s each on 16 vCPUs (AMD EPYC).", "optB88-vdW single point on a slab in our DFT code, with a search for lower electronic states, 2 runs (76 to 80 atoms): 71 to 82 s each on 16 vCPUs (AMD EPYC).", "RPBE single point on a slab in our DFT code, with a search for lower electronic states, 2 runs (76 to 80 atoms): 54 to 78 s each on 16 vCPUs (AMD EPYC).", "searches for saddles and their ends with a learned potential, and not DFT (80 atoms): 12 s on one shared H100.", "rev-vdW-DF2 force constants of an adsorbate by finite differences in our DFT code (80 atoms): 816 s on 16 vCPUs (Intel Xeon)."]}